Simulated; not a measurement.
{"formula": "CuAuIn2Te4", "space_group": "I-4", "property": "effective masses", "method": {"name": "r²SCAN+rVV10 without spin–orbit coupling or phonons, as the bare bands' conductivity masses, averaged over each edge's carriers at 300 K", "program": "The DFT code and BoltzTraP2 26.3.1", "known_error": "Our tests don't cover masses that fail their checks, or that are from a gap under 0.1 eV."}, "notes": ["Carrier masses, by BoltzTraP2 on the DFT code's bands in r²SCAN+rVV10 without spin–orbit coupling, whose gap is 0.09 eV. They are averaged over the carriers in all of a band edge's valleys at 300 K, with one relaxation time. The figures in these notes are only a guide, and aren't given as values.", "The remaining notes are on the crystal's structure and ground state.", "r²SCAN+rVV10 puts Cu's and Ag's filled d levels too high, so such a compound's gap is typically 0.6 to 1.1 eV too narrow, and can close."], "caution": "Some of these results are doubtful; see the notes after them.", "values": {"electron_mass_mₑ": null, "hole_mass_mₑ": null}, "structure": {"cell": {"a": 6.293, "c": 12.62}, "sites": [["Cu", "2a", 0, 0, 0], ["Au", "2c", 0, 0.5, 0.25], ["In", "2b", 0, 0, 0.5], ["In", "2d", 0, 0.5, 0.75], ["Te", "8g", 0.2267, 0.2386, 0.1202]], "relaxed_in": "r²SCAN+rVV10", "starting_structure": "a calculated one from the Open Quantum Materials Database"}, "ground_state": {"method": "r²SCAN+rVV10", "program": "dft", "energy_above_hull_meV_per_atom": 25, "magnetic_order": "none"}, "notes_on_the_results": {"notes": ["Electrons, whose edge lies at Γ: 0.023 mₑ in the ab plane and 0.028 along c, with a harmonic mean of 0.025. Their density-of-states mass, with all bands and valleys, is 0.019 mₑ. At the edge's own wavevector, the next band lies 1.48 eV higher. Among the states within 0.1 eV of the edge, that vertical distance falls to about 1.37 eV.", "Holes, whose edge lies at Γ: 0.46 mₑ in the ab plane and 0.47 along c, with a harmonic mean of 0.46. Their density-of-states mass, with all bands and valleys, is 1.14 mₑ. Two bands meet at the edge.", "With a gap under 0.1 eV the masses are unsure, since a slight error in the levels could close it, or change a light mass greatly."]}, "run_times": {"this_property": ["r²SCAN+rVV10 single point with band energies, 6 runs (8 atoms, 200 k-points): from 11 s (bands at 34 k-points) to 28 s (bands at 257 k-points) on 16 vCPUs (AMD EPYC), summing to 2.0 min.", "BoltzTraP2, band interpolation and Boltzmann transport (8 atoms, 4 bands, 658 irreducible k-points): 12 s on 4 vCPUs (AMD EPYC).", "Together these used 33 vCPU-minutes."]}}